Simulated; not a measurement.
{"formula": "C7H14AgF3O3S4Si", "space_group": "P2_1", "property": "effective masses", "method": {"name": "r²SCAN+rVV10 without spin–orbit coupling or phonons, as the bare bands' conductivity masses, averaged over each edge's carriers at 300 K", "program": "The DFT code and BoltzTraP2 26.3.1"}, "notes": ["The layers lie in the ab plane.", "A carrier's mass is the harmonic mean over directions.", "The distance to the next band is the least at one k-point, among the states within 0.1 eV of the edge.", "Values are capped at 50 mₑ. A heavier mass is only rough, and the interpolation's noise can make it far too light.", "Coordinates of k are in the reciprocal axes of the conventional cell.", "The remaining notes are on the crystal's structure and ground state.", "r²SCAN+rVV10 puts Cu's and Ag's filled d levels too high, so such a compound's gap is typically 0.6 to 1.1 eV too narrow, and can close."], "caution": "Some of these results are doubtful; see the notes after them.", "values": {"electron_mass_mₑ": 6.5, "electron_masses_by_direction_mₑ": {"along b": 3.3, "at 2° from the normal to the bc plane": 9.2, "at 2° from c": 18}, "electron_mass_within_layers_mₑ": 4.9, "electron_density_of_states_mass_mₑ": 6.0, "effective_density_of_conduction_states_at_300_K_per_cm3": 3.7e+20, "conduction_bottom_at": "zone-boundary point k = (0.5, 0, 0)", "distance_to_the_next_conduction_band_eV": 0.02, "hole_mass_mₑ": 3.7, "hole_masses_by_direction_mₑ": {"along b": 1.2, "along a": 50, "normal to the ab plane": "over 50"}, "hole_mass_within_layers_mₑ": 2.4, "hole_density_of_states_mass_mₑ": 5.9, "effective_density_of_valence_states_at_300_K_per_cm3": 3.6e+20, "valence_top_at": "Γ", "distance_to_the_next_valence_band_eV": 0.31}, "structure": {"cell": {"a": 6.582, "b": 8.467, "c": 13.326, "beta": 92.42}, "sites": [["Ag", "2a", 0.2177, -0.0059, 0.0885], ["H", "2a", 0.0151, 0.8913, 0.5428], ["H", "2a", 0.0192, 0.6243, 0.2747], ["H", "2a", 0.0944, 0.2225, 0.515], ["H", "2a", 0.0987, 0.5012, 0.1087], ["H", "2a", 0.1615, 0.4125, 0.5603], ["H", "2a", 0.1587, 0.1135, 0.322], ["H", "2a", 0.2693, 0.5823, 0.0217], ["H", "2a", 0.2817, 0.1341, 0.8705], ["H", "2a", 0.345, 0.5846, 0.4426], ["H", "2a", 0.3499, 0.3143, 0.9318], ["H", "2a", 0.3412, 0.0898, 0.4218], ["H", "2a", 0.3964, 0.0269, 0.3004], ["H", "2a", 0.5154, 0.7067, 0.3786], ["H", "2a", 0.4509, 0.7541, 0.5024], ["Si", "2a", 0.1783, 0.8346, 0.3832], ["C", "2a", 0.0357, 0.3407, 0.5295], ["C", "2a", 0.073, 0.7442, 0.2597], ["C", "2a", 0.1546, 0.6099, 0.0758], ["C", "2a", 0.2249, 0.2476, 0.8957], ["C", "2a", 0.275, 0.8171, 0.7479], ["C", "2a", 0.2753, 0.0344, 0.3539], ["C", "2a", 0.3916, 0.7068, 0.4307], ["O", "2a", 0.3411, 0.3168, 0.1944], ["O", "2a", 0.4099, 0.8972, 0.9275], ["O", "2a", 0.4372, 0.6197, 0.8788], ["S", "2a", 0.0456, 0.2139, 0.994], ["S", "2a", 0.1332, 0.3649, 0.7904], ["S", "2a", 0.2785, 0.7263, 0.1739], ["S", "2a", 0.4679, 0.7848, 0.851], ["F", "2a", 0.0865, 0.8087, 0.781], ["F", "2a", 0.2987, 0.9613, 0.7075], ["F", "2a", 0.2919, 0.7104, 0.6749]], "relaxed_in": "r²SCAN+rVV10", "starting_structure": "a measured one from the Crystallography Open Database"}, "ground_state": {"method": "r²SCAN+rVV10", "program": "dft", "energy_above_hull_meV_per_atom": 321, "magnetic_order": "none"}, "notes_on_the_results": {"notes": ["Holes, whose edge lies at Γ: 1.25 mₑ along b, 49.7 along a and over 2000 normal to the ab plane, with a harmonic mean of 3.66. Within the layers the mass runs from 1.25 mₑ along b to 49.7 along a, with a harmonic mean of 2.44. Their density-of-states mass, with all bands and valleys, is 5.91 mₑ. At the edge's own wavevector, the next band lies 0.45 eV lower. Among the states within 0.1 eV of the edge, that vertical distance falls to about 0.31 eV.", "HSE06 puts the conduction bottom at Γ, so the electrons' masses may differ from these.", "The remaining notes are on the crystal's structure and ground state.", "Its volume ends 7% smaller than in the measured structure from which it began. The calculation leaves out thermal and zero-point expansion."], "on_the_method": {"known_error": "We have no test on bands as narrow as its electrons' and holes', whose masses depend strongly on the functional, and whose real carriers often hop as small polarons."}}, "run_times": {"this_property": ["r²SCAN+rVV10 single point with band energies, 6 runs (66 atoms, 18 k-points): from 14 s (bands at 2 k-points) to 4.2 min (bands at 320 k-points) on 16 vCPUs (AMD EPYC), summing to 14 min.", "BoltzTraP2, band interpolation and Boltzmann transport (66 atoms, 7 bands, 441 irreducible k-points): 3 s on 4 vCPUs (AMD EPYC).", "Together these used 3.8 vCPU-hours."]}}